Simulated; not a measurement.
{"formula": "Fr3InBi2", "space_group": "Ibam", "property": "electric field gradients and quadrupole couplings", "method": {"name": "r²SCAN+rVV10", "program": "dft", "known_error": "In our tests on 74 crystals, 83 quadrupole couplings of various elements lay typically 10% from the measured ones, and within 25% four times in five, though small ones can be far off."}, "notes": ["The gradients are for atoms at rest. Vzz is the tensor's principal value of largest size. A coupling is the size of eQVzz/h, for the isotope's tabulated quadrupole moment Q (Stone, IAEA, INDC(NDS)-0833, 2021, and for Bi arXiv:2503.19488). A site's number counts its element's sites in the structure's order. The gradients are calculated with harder PAW data than usual, which can change the gradients at elements other than Bi by about a tenth.", "Spin–orbit coupling is left out, which can move the gradients at and beside In and Bi. In our tests it moved some heavy elements' by next to nothing, and Bi's in Bi₂Se₃ by over half.", "The remaining notes are on the crystal's structure and ground state.", "Nearly all the compounds of Fr from which the hull is built are copies of like elements' compounds, so a missing competing phase is likelier than usual.", "Without spin–orbit coupling, the gap in r²SCAN+rVV10 of a compound of Pb, Bi or Po can be far wider than the real one, as it is in PbTe and Bi₂Te₃.", "With spin–orbit coupling a gap in r²SCAN+rVV10 is usually too narrow, so it needn't be nearer the real one than the gap without."], "structure": {"cell": {"a": 9.183, "b": 16.745, "c": 7.874}, "sites": [["Fr", "4a", 0, 0, 0.25], ["Fr", "8j", 0.2192, 0.3294, 0], ["In", "4b", 0.5, 0, 0.25], ["Bi", "8j", 0.1769, 0.5954, 0]], "relaxed_in": "r²SCAN+rVV10", "starting_structure": "a guess, made by putting other elements into another crystal's structure, with its cell estimated from like compounds, by learned potentials and a fit to DFT's volumes"}, "values": {"sites": {"Fr1": {"Vzz_1e21_V_per_m2": -27.8, "asymmetry": 0.23}, "Fr2": {"Vzz_1e21_V_per_m2": -20.2, "asymmetry": 0.64}, "In": {"Vzz_1e21_V_per_m2": 0.32, "asymmetry": 0.78, "isotope": "115In", "quadrupole_coupling_size_MHz": 5.9, "highest_NQR_line_MHz": 0.933}, "Bi": {"Vzz_1e21_V_per_m2": -59.0, "asymmetry": 0.18, "Vzz_axis": "at 88° to its shortest bond (to In)", "isotope": "209Bi", "quadrupole_coupling_size_MHz": 602, "highest_NQR_line_MHz": 100}}}, "ground_state": {"method": "r²SCAN+rVV10", "program": "dft", "energy_above_hull_meV_per_atom": 20, "magnetic_order": "none"}, "notes_on_the_results": {"notes": ["By Löwdin's projections, Bi's p orbital along the axis of Vzz holds 1.64 electrons, and the two across it 1.24 each on average. These counts move charge from anions to cations, so they compare only between sites with like neighbours, and to about 0.03 electron. In our tests such counts followed large changes of a gradient, but not always those of about 10%.", "The remaining notes are on the crystal's structure and ground state.", "Spin–orbit coupling takes the ground state's density of states at the Fermi level from 0.00 to 0.11 per eV per atom."]}, "run_times": {"this_property": ["r²SCAN+rVV10 single point with electric field gradients (12 atoms, 72 k-points, 800 eV cutoff): 6.1 min on 4 vCPUs (Intel Xeon).", "r²SCAN+rVV10 single point (12 atoms, 72 k-points): 3.3 min on 4 vCPUs (Intel Xeon).", "Together these used 38 vCPU-minutes."]}}